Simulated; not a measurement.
{"formula": "RbK2CoO4", "space_group": "I-42m", "property": "magnetic ordering temperature, exchange couplings and magnons", "method": {"name": "r²SCAN+U (U = 2.3 eV on Co) fit to collinear orders' energies, with a classical Monte Carlo", "program": "The DFT code and UppASD 6.0.2", "known_error": "On oxides and fluorides with a U it was mostly too low, and came within a quarter of the measured ordering temperature for 7 of 9 in our first test but only 1 of 11 in a second, where it gave 0.1 to 2 times the measured one, and it was far too high for a ferromagnetic iodide."}, "notes": ["The couplings are from the energies of collinear orders, with the relaxed crystal held. 14 runs were made, in cells of up to 32 atoms. The k-meshes have 16 to 36 points.", "The Curie–Weiss temperature is much rougher than an ordering temperature, and can have the wrong sign where couplings compete.", "A coupling's neighbours are the number of such pairs that an atom of its first site has, on average.", "With the same couplings, quantum spins S would have mean-field and Curie–Weiss temperatures (S + 1)/S times as large as these classical ones.", "With a U the couplings and magnons may still be too strong. Classical spins order too low, which can hide that in the temperature.", "The remaining notes are on the crystal's structure and ground state.", "In our tests on oxides, the gap in r²SCAN with a U missed measured ones by 0.5 eV on average, and was about as often too wide as too narrow.", "r²SCAN+U can choose the wrong magnetic order, or give one to a crystal that really has none."], "caution": "Some of these results are doubtful; see the notes after them.", "values": {"neel_temperature_K": 2.3, "mean_field_temperature_K": 5.3, "curie_weiss_temperature_K": -10, "model_keeps_the_order": true, "magnon_bandwidth_meV": 0.7, "mean_spins_with_what_they_induce_μB": {"Co": 4.0}, "chief_couplings": [{"pair": "Co–Co", "distance_Å": 5.8, "neighbours": 8, "spins": "half opposed", "J_meV": 0.01}, {"pair": "Co–Co", "distance_Å": 6.37, "neighbours": 4, "spins": "opposed", "J_meV": -0.51}, {"pair": "Co–Co", "distance_Å": 7.32, "neighbours": 2, "spins": "opposed", "J_meV": -0.02}, {"pair": "Co–Co", "distance_Å": 9.0, "neighbours": 4, "spins": "parallel", "J_meV": -0.18}]}, "structure": {"cell": {"a": 6.367, "c": 7.318}, "sites": [["Rb", "2a", 0, 0, 0], ["K", "4d", 0, 0.5, 0.25], ["Co", "2b", 0, 0, 0.5], ["O", "8i", 0.1725, 0.1725, 0.3949]], "relaxed_in": "r²SCAN+U (U = 2.3 eV on Co)", "starting_structure": "a calculated one from the Alexandria database"}, "ground_state": {"method": "r²SCAN+U", "program": "dft", "energy_above_hull_meV_per_atom": 88, "magnetic_order": "antiferromagnetic"}, "notes_on_the_results": {"notes": ["They are fitted to E = −Σ J e·e over pairs of unit vectors, so a positive J favours parallel spins. There are 4 couplings, out to 9.0 Å, which take in those of longer bonds. The fit misses the energies by 0.00 meV per spin, where those energies span 2.1 meV per spin.", "All of one atom's couplings add up to: Co +1.38 meV. In such a sum each counts as positive where it favours this order. In the model, parallel spins lie 2.0 meV per spin above this order, with the structure held.", "In the model this order is stable against every small turn, so no spiral, canting or other order lies lower.", "The order's stiffness depends on distant couplings, which stand in for all longer ones, so the Monte Carlo's figure is rough. Couplings that oppose this order cancel 35% of those that favour it. The Monte Carlo's figure is sensitive to errors in that share.", "The magnons are from linear spin-wave theory without anisotropy, and long waves travel at 0.38 km/s in the fastest direction and 0.18 in the slowest. But the long waves depend too much on distant couplings for that to be given as a value."]}, "run_times": {"this_property": ["r²SCAN+U single point, 14 runs (spin-polarised): from 22 s (16 atoms, 36 k-points) to 67 s (32 atoms, 18 k-points) on 4 vCPUs (Intel Xeon), summing to 9.2 min.", "UppASD, classical Heisenberg Monte Carlo temperature scan with the model's ground state and spin waves (4 spins and 36 couplings per cell, supercells of some thousands of spins): 23 s on 16 vCPUs (AMD EPYC).", "Together these used 43 vCPU-minutes."]}}